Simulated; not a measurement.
{"material": "amorphous Ga₀.₉Y₀.₁O₀.₉₁N₀.₃₉ on monolayer WSe₂", "family": "amorphous insulators on monolayer channels", "design": {"channel": "WSe2", "host": "Ga", "guest": "Y", "share": 0.1, "nitrogen": 0.3}, "what": "one periodic stack of amorphous Ga₀.₉Y₀.₁O₀.₉₁N₀.₃₉ and monolayer WSe₂, with two interfaces", "formula": "Ga58W12Y6H8N26O61Se24", "method": "A stack is periodic, with one perfect trigonal prismatic sheet of 12 formula units between the two faces of a film of the insulator. The film was melted and quenched alone by the learned potential PET-MAD, with every mass set to 25 u, and four hydrogens on each face, which extra anions balance (two H₂O in an oxide). Restraints kept it within 21 Å, the anions apart, and each hydrogen on an anion near its face. That potential, with D3's dispersion, laid the sheet on the film and set the stack's height. Then r²SCAN+rVV10 relaxed its atoms for up to about eight steps at Γ, and r²SCAN at one other k-point lined up the sheet and the film's middle by the potentials at their atoms. The insulator's edges are medians over 6 cells of the glass alone, which PET-MAD quenched and r²SCAN relaxed. They are from PBE0 with 1/ε∞ of exact exchange, in one snapshot of PET-MAD's zero-point and 300 K vibrations. The sheet is cut from the 2H crystal, as r²SCAN+rVV10 relaxes that. Its edges are the free sheet's in HSE06, each moved as spin–orbit coupling moves r²SCAN's. The code is our DFT code, but for the crystal, the spin–orbit shifts and the glass's ε∞, which are VASP's.", "check_against_measurements": {"summary": "This method failed its check, against 20 barriers for holes by photoemission on MoS₂ and WS₂ of one or more layers. A change of insulator was 1.31 eV off (root mean square), where 0.5 was allowed and predicting no change gives 1.28. The values were 1.0 eV off, and the worst, one each of TiO₂ and ZnO, 2.5 eV. Three changes of channel on silica were 0.95 eV off, against 0.57. Six conduction edges by internal photoemission were from 0.4 eV too low to 1.4 eV too high. These figures are from before hydrogen was tethered to the anions in the melt. The channel's gap, which the barrier for electrons subtracts, is unchecked, as are the density, the permittivity and the bonds.", "properties": {}}, "caveats": ["The barriers rest on the dipoles of the film's faces, which the potential and the assumed amount of hydrogen set, and the standard errors leave that out. The potential feels no long-range field, and nothing keeps a film unpolarised. So a stack's barriers are for the film's middle, between faces whose own can differ by 2 eV. An insulator that is grown on a sheet may meet it quite differently, and its screening of the sheet's gap isn't included.", "A stack has a gap if r²SCAN gives it over 0.3 eV at its one k-point. The others are averaged in, and the mean is unsound if they are the majority.", "By our own rule, a cell is partly crystallised if its cations' strongest Bragg peak is over half a perfect crystal's. Glassy ones have 0.15 to 0.4 of it, and some lie between.", "The hybrid's gaps of these glasses can miss those of real films by about 2 eV either way. Silica's is 9.9 eV against a measured 8.9 (Afanas'ev and Stesmans, 2000).", "The quick quench leaves defects in some films, such as molecules of water, or silicon with under four anions."], "this_stack": {"electron_barrier_ev": -0.154, "hole_barrier_ev": 1.92, "r2scan_gap_at_one_k_point_ev": 1.874}, "mean_of_all_stacks": {"electron_barrier_ev": -0.266, "hole_barrier_ev": 2.03, "percent_with_a_gap": 93.75}, "partly_crystallised": false, "strongest_bragg_peak_of_the_cations": 0.262, "closest_pair_across_without_hydrogen": {"atoms": "Se–Ga", "angstrom": 2.74}, "hydrogens_on_no_anion": 0, "oxygens_with_two_or_more_hydrogens": 0, "quench_ps": 15.9, "structure_from_learned_potential": {"lattice_angstrom": [[11.424, 0.0, 0.0], [-5.712, 9.894, 0.0], [0.0, 0.0, 25.565]], "sites_fractional": [["W", 0.2058, 0.6959, 0.0678], ["Se", 0.8711, 0.3605, 0.003], ["Se", 0.875, 0.3647, 0.1319], ["W", 0.3727, 0.0288, 0.0693], ["Se", 0.0399, 0.6964, 0.002], ["Se", 0.0391, 0.6962, 0.1324], ["W", 0.205, 0.1942, 0.0688], ["Se", 0.8712, 0.8612, 0.0027], ["Se", 0.8728, 0.8625, 0.1328], ["W", 0.3726, 0.5286, 0.0689], ["Se", 0.0403, 0.1939, 0.0027], ["Se", 0.0375, 0.1948, 0.1328], ["W", 0.5381, 0.8619, 0.069], ["Se", 0.2062, 0.5278, 0.0037], ["Se", 0.2039, 0.5278, 0.1333], ["W", 0.5409, 0.3622, 0.07], ["Se", 0.2075, 0.029, 0.0035], ["Se", 0.2041, 0.0274, 0.1338], ["W", 0.7054, 0.6951, 0.0683], ["Se", 0.375, 0.3606, 0.0056], ["Se", 0.3723, 0.362, 0.1338], ["W", 0.8721, 0.0285, 0.0678], ["Se", 0.538, 0.6953, 0.0041], ["Se", 0.5388, 0.6956, 0.1338], ["W", 0.7059, 0.1953, 0.069], ["Se", 0.3732, 0.864, 0.0036], ["Se", 0.3708, 0.8607, 0.1339], ["W", 0.8731, 0.53, 0.0673], ["Se", 0.5396, 0.1959, 0.0047], ["Se", 0.5399, 0.1949, 0.1346], ["W", 0.0388, 0.8621, 0.0677], ["Se", 0.7035, 0.5275, 0.0031], ["Se", 0.7085, 0.5302, 0.1337], ["W", 0.039, 0.3606, 0.0674], ["Se", 0.7039, 0.0277, 0.0037], ["Se", 0.7061, 0.0286, 0.1338], ["O", 0.0381, 0.575, 0.2426], ["O", 0.3286, 0.6617, 0.6079], ["O", 0.2951, 0.4954, 0.5201], ["Ga", 0.0091, 0.0131, 0.6952], ["N", 0.1048, 0.1868, 0.466], ["O", 0.4137, 0.2011, 0.7149], ["Ga", 0.9065, 0.1021, 0.4723], ["N", 0.1089, 0.6117, 0.527], ["N", 0.3047, 0.7109, 0.8796], ["Ga", 0.3242, 0.0269, 0.3003], ["O", 0.8256, 0.3999, 0.5727], ["Ga", 0.917, 0.1402, 0.3469], ["O", 0.5678, 0.1636, 0.5733], ["O", 0.1515, 0.0529, 0.8698], ["Ga", 0.6941, 0.851, 0.2851], ["O", 0.0896, 0.4669, 0.8542], ["Ga", 0.2161, 0.9895, 0.61], ["Ga", 0.9174, 0.8308, 0.549], ["N", 0.582, 0.6868, 0.8744], ["O", 0.5019, 0.6734, 0.374], ["Y", 0.8766, 0.1294, 0.5924], ["O", 0.5955, 0.0908, 0.4666], ["Ga", 0.2702, 0.0747, 0.7589], ["Ga", 0.4857, 0.7783, 0.8629], ["Ga", 0.9827, 0.8987, 0.3512], ["Ga", 0.6578, 0.9128, 0.6717], ["O", 0.6691, 0.3234, 0.775], ["O", 0.5083, 0.2819, 0.4145], ["N", 0.5939, 0.4074, 0.5223], ["O", 0.598, 0.0102, 0.7191], ["Ga", 0.9563, 0.7104, 0.6489], ["Y", 0.7056, 0.8003, 0.4205], ["Ga", 0.4581, 0.2451, 0.5522], ["O", 0.8487, 0.9966, 0.6707], ["O", 0.1437, 0.7505, 0.4426], ["O", 0.3264, 0.1671, 0.4997], ["N", 0.2254, 0.6811, 0.3364], ["O", 0.3255, 0.2327, 0.7996], ["N", 0.8014, 0.0555, 0.4067], ["O", 0.8416, 0.9404, 0.8398], ["Ga", 0.4927, 0.5034, 0.8794], ["O", 0.8456, 0.3988, 0.8662], ["O", 0.8792, 0.1803, 0.8926], ["Ga", 0.4892, 0.6401, 0.7466], ["Ga", 0.0569, 0.5567, 0.4564], ["O", 0.5741, 0.4775, 0.3243], ["O", 0.8978, 0.671, 0.7174], ["O", 0.1175, 0.7488, 0.8133], ["Ga", 0.4408, 0.4979, 0.3599], ["Ga", 0.6396, 0.0754, 0.3971], ["N", 0.0484, 0.6049, 0.6461], ["Ga", 0.5381, 0.4299, 0.4566], ["O", 0.9216, 0.8195, 0.4175], ["O", 0.3228, 0.9098, 0.6241], ["Ga", 0.1796, 0.8124, 0.5134], ["Y", 0.2749, 0.159, 0.4149], ["O", 0.9678, 0.7479, 0.3152], ["Ga", 0.4338, 0.3212, 0.6614], ["Ga", 0.5594, 0.3103, 0.3447], ["O", 0.8022, 0.4789, 0.3138], ["Ga", 0.148, 0.1108, 0.525], ["O", 0.5823, 0.6588, 0.5702], ["N", 0.3107, 0.4103, 0.8942], ["N", 0.0624, 0.0949, 0.3444], ["Ga", 0.6834, 0.1441, 0.2828], ["Y", 0.2075, 0.6232, 0.7907], ["O", 0.0441, 0.3663, 0.6196], ["O", 0.6041, 0.3969, 0.631], ["O", 0.7804, 0.8077, 0.3366], ["Ga", 0.4323, 0.9014, 0.7501], ["Ga", 0.9922, 0.7675, 0.7786], ["Ga", 0.8396, 0.3859, 0.3691], ["Ga", 0.4811, 0.9665, 0.5811], ["Ga", 0.2623, 0.8249, 0.3878], ["O", 0.2662, 0.412, 0.329], ["O", 0.7755, 0.0435, 0.2928], ["N", 0.3565, 0.427, 0.6458], ["Ga", 0.9775, 0.4207, 0.6814], ["N", 0.8295, 0.711, 0.6068], ["Ga", 0.5047, 0.3277, 0.7758], ["Ga", 0.7715, 0.6296, 0.3084], ["Ga", 0.0092, 0.5018, 0.582], ["N", 0.4906, 0.0451, 0.265], ["O", 0.6787, 0.7468, 0.7612], ["Ga", 0.1489, 0.4843, 0.3492], ["Ga", 0.1675, 0.3318, 0.7508], ["N", 0.5655, 0.3992, 0.853], ["O", 0.371, 0.4024, 0.4252], ["Ga", 0.2413, 0.7281, 0.6498], ["Ga", 0.0225, 0.0371, 0.8198], ["O", 0.776, 0.2743, 0.2354], ["Y", 0.7299, 0.2906, 0.4991], ["N", 0.6338, 0.9516, 0.6002], ["Ga", 0.7326, 0.751, 0.8331], ["O", 0.4318, 0.0908, 0.8973], ["O", 0.3652, 0.2052, 0.3187], ["O", 0.5849, 0.9629, 0.866], ["O", 0.8354, 0.6702, 0.5086], ["O", 0.6664, 0.5854, 0.4229], ["Ga", 0.9082, 0.419, 0.2682], ["Ga", 0.6644, 0.8431, 0.5492], ["Ga", 0.4847, 0.9003, 0.4664], ["O", 0.2807, 0.7618, 0.7182], ["Ga", 0.7145, 0.2022, 0.7401], ["Ga", 0.2042, 0.2291, 0.303], ["N", 0.6693, 0.2201, 0.3501], ["O", 0.8102, 0.175, 0.7935], ["Ga", 0.111, 0.722, 0.2847], ["O", 0.5524, 0.4857, 0.736], ["Ga", 0.8481, 0.6371, 0.4399], ["Y", 0.265, 0.9122, 0.8693], ["N", 0.0827, 0.226, 0.8128], ["N", 0.1168, 0.9255, 0.5437], ["Ga", 0.695, 0.5676, 0.5658], ["N", 0.8182, 0.6485, 0.8142], ["O", 0.0901, 0.1632, 0.5852], ["O", 0.5195, 0.8034, 0.2768], ["O", 0.5811, 0.8159, 0.4835], ["N", 0.7964, 0.2754, 0.6754], ["Ga", 0.7549, 0.0424, 0.8462], ["Ga", 0.4542, 0.6042, 0.6233], ["O", 0.2432, 0.9707, 0.3686], ["O", 0.0618, 0.4226, 0.7425], ["N", 0.9671, 0.3477, 0.3317], ["Ga", 0.7484, 0.4618, 0.833], ["O", 0.3381, 0.1745, 0.6085], ["Ga", 0.242, 0.5294, 0.8964], ["O", 0.4504, 0.7664, 0.7861], ["N", 0.8524, 0.9524, 0.5283], ["N", 0.8735, 0.4795, 0.4344], ["Ga", 0.2308, 0.2461, 0.8583], ["Ga", 0.9677, 0.2973, 0.8321], ["Ga", 0.2944, 0.6495, 0.5358], ["O", 0.3182, 0.501, 0.7657], ["O", 0.7236, 0.7093, 0.2493], ["N", 0.46, 0.8998, 0.3912], ["O", 0.5322, 0.7259, 0.6805], ["N", 0.3651, 0.8485, 0.523], ["Ga", 0.2133, 0.3822, 0.4657], ["Ga", 0.4267, 0.7617, 0.3385], ["Ga", 0.7287, 0.6182, 0.7432], ["O", 0.8713, 0.216, 0.5153], ["O", 0.3584, 0.9886, 0.7875], ["Ga", 0.1802, 0.3141, 0.6277], ["O", 0.0789, 0.9149, 0.6583], ["N", 0.0662, 0.9633, 0.7605], ["O", 0.1885, 0.23, 0.2338], ["O", 0.2109, 0.8921, 0.2586], ["O", 0.148, 0.4766, 0.4245], ["Ga", 0.6961, 0.3055, 0.6251], ["O", 0.1241, 0.2095, 0.6941], ["H", 0.4832, 0.079, 0.2287], ["H", 0.6589, 0.651, 0.2235], ["H", 0.2582, 0.3128, 0.2185], ["H", 0.4661, 0.9469, 0.2583], ["H", 0.5251, 0.3075, 0.8719], ["H", 0.8352, 0.2218, 0.911], ["H", 0.5129, 0.0858, 0.8918], ["H", 0.9357, 0.4711, 0.8752]]}, "structure_after_r2scan": {"lattice_angstrom": [[11.424, 0.0, 0.0], [-5.712, 9.894, 0.0], [0.0, 0.0, 25.565]], "sites_fractional": [["W", 0.2449, 0.7099, 0.0671], ["Se", 0.9108, 0.3743, 0.002], ["Se", 0.9138, 0.3764, 0.1323], ["W", 0.412, 0.042, 0.0676], ["Se", 0.0793, 0.7101, 0.0011], ["Se", 0.0793, 0.71, 0.1326], ["W", 0.2444, 0.208, 0.0671], ["Se", 0.9109, 0.8744, 0.0018], ["Se", 0.9125, 0.8755, 0.1329], ["W", 0.4127, 0.5411, 0.0674], ["Se", 0.0778, 0.2063, 0.0012], ["Se", 0.077, 0.2073, 0.1322], ["W", 0.5772, 0.8747, 0.0683], ["Se", 0.2443, 0.5412, 0.0031], ["Se", 0.2441, 0.5409, 0.1321], ["W", 0.5805, 0.3747, 0.0683], ["Se", 0.2456, 0.0415, 0.0019], ["Se", 0.2446, 0.0422, 0.1329], ["W", 0.7455, 0.7084, 0.0678], ["Se", 0.4153, 0.3745, 0.0029], ["Se", 0.412, 0.3746, 0.1326], ["W", 0.9114, 0.0411, 0.0672], ["Se", 0.5791, 0.7095, 0.0028], ["Se", 0.5776, 0.7073, 0.133], ["W", 0.7453, 0.2084, 0.0682], ["Se", 0.4126, 0.8764, 0.002], ["Se", 0.4101, 0.8746, 0.1333], ["W", 0.9136, 0.5431, 0.0671], ["Se", 0.5795, 0.2085, 0.0024], ["Se", 0.5787, 0.2075, 0.1334], ["W", 0.0785, 0.8755, 0.0672], ["Se", 0.7451, 0.5416, 0.0022], ["Se", 0.7478, 0.5424, 0.1333], ["W", 0.0771, 0.3726, 0.0668], ["Se", 0.7429, 0.04, 0.0029], ["Se", 0.7454, 0.0416, 0.1335], ["O", 0.0318, 0.5767, 0.2421], ["O", 0.3172, 0.6581, 0.6076], ["O", 0.2876, 0.4947, 0.5192], ["Ga", 0.9974, 0.0088, 0.6947], ["N", 0.0982, 0.1854, 0.4656], ["O", 0.3976, 0.1872, 0.7155], ["Ga", 0.8992, 0.1015, 0.4721], ["N", 0.0986, 0.6085, 0.5273], ["N", 0.2905, 0.7024, 0.88], ["Ga", 0.3182, 0.0274, 0.3022], ["O", 0.8159, 0.3929, 0.5734], ["Ga", 0.9102, 0.1417, 0.3462], ["O", 0.5564, 0.1601, 0.5731], ["O", 0.1345, 0.0418, 0.8698], ["Ga", 0.6875, 0.8526, 0.2854], ["O", 0.0787, 0.459, 0.8541], ["Ga", 0.2084, 0.9899, 0.6103], ["Ga", 0.9111, 0.8329, 0.5486], ["N", 0.5653, 0.6765, 0.8736], ["O", 0.4948, 0.6742, 0.3742], ["Y", 0.8693, 0.1309, 0.5919], ["O", 0.5879, 0.0894, 0.4661], ["Ga", 0.2531, 0.0653, 0.7584], ["Ga", 0.473, 0.7741, 0.8649], ["Ga", 0.9761, 0.9004, 0.3507], ["Ga", 0.647, 0.9132, 0.6701], ["O", 0.6573, 0.3076, 0.7781], ["O", 0.5076, 0.2842, 0.4164], ["N", 0.5877, 0.4099, 0.5229], ["O", 0.5856, 0.0066, 0.7185], ["Ga", 0.9463, 0.7084, 0.6486], ["Y", 0.7002, 0.8016, 0.4204], ["Ga", 0.4538, 0.2533, 0.5576], ["O", 0.8379, 0.9938, 0.6697], ["O", 0.1348, 0.7475, 0.4429], ["O", 0.3242, 0.175, 0.5019], ["N", 0.2173, 0.6804, 0.3366], ["O", 0.3136, 0.2207, 0.8014], ["N", 0.7944, 0.0557, 0.406], ["O", 0.8268, 0.9292, 0.8373], ["Ga", 0.4767, 0.4931, 0.8787], ["O", 0.8337, 0.3904, 0.8682], ["O", 0.8743, 0.1726, 0.8922], ["Ga", 0.4719, 0.6478, 0.7465], ["Ga", 0.0474, 0.5538, 0.4566], ["O", 0.5689, 0.478, 0.3258], ["O", 0.8819, 0.6655, 0.7164], ["O", 0.101, 0.7424, 0.8134], ["Ga", 0.4351, 0.4987, 0.3604], ["Ga", 0.6325, 0.0749, 0.3966], ["N", 0.0375, 0.6012, 0.6464], ["Ga", 0.5321, 0.4317, 0.4574], ["O", 0.9161, 0.8204, 0.4169], ["O", 0.3117, 0.9061, 0.6238], ["Ga", 0.1694, 0.8094, 0.5138], ["Y", 0.2746, 0.1601, 0.417], ["O", 0.9604, 0.7482, 0.3152], ["Ga", 0.4305, 0.3262, 0.6677], ["Ga", 0.5541, 0.3104, 0.346], ["O", 0.7965, 0.4798, 0.313], ["Ga", 0.1446, 0.1134, 0.5254], ["O", 0.573, 0.6593, 0.5703], ["N", 0.2963, 0.3986, 0.8969], ["N", 0.0542, 0.0955, 0.3425], ["Ga", 0.677, 0.1456, 0.282], ["Y", 0.1942, 0.6203, 0.7922], ["O", 0.0362, 0.3639, 0.6204], ["O", 0.5859, 0.3815, 0.6283], ["O", 0.7745, 0.8102, 0.3368], ["Ga", 0.4191, 0.8997, 0.7497], ["Ga", 0.9752, 0.759, 0.7778], ["Ga", 0.8329, 0.3857, 0.3683], ["Ga", 0.4702, 0.9645, 0.5805], ["Ga", 0.2527, 0.8229, 0.3881], ["O", 0.2602, 0.4128, 0.3297], ["O", 0.7683, 0.0446, 0.2924], ["N", 0.3486, 0.4264, 0.6474], ["Ga", 0.9684, 0.4177, 0.682], ["N", 0.8205, 0.7105, 0.6062], ["Ga", 0.4925, 0.3095, 0.7779], ["Ga", 0.7649, 0.6298, 0.3081], ["Ga", 0.9994, 0.4975, 0.5825], ["N", 0.4838, 0.0459, 0.2655], ["O", 0.6561, 0.7252, 0.7609], ["Ga", 0.142, 0.4837, 0.3492], ["Ga", 0.1581, 0.3291, 0.7509], ["N", 0.5527, 0.3898, 0.8537], ["O", 0.3646, 0.4014, 0.4252], ["Ga", 0.2301, 0.7244, 0.6498], ["Ga", 0.0082, 0.0295, 0.8187], ["O", 0.7702, 0.2756, 0.2344], ["Y", 0.7181, 0.2891, 0.4989], ["N", 0.6246, 0.9521, 0.599], ["Ga", 0.716, 0.739, 0.8324], ["O", 0.4212, 0.0781, 0.8975], ["O", 0.3613, 0.2051, 0.3224], ["O", 0.5788, 0.9572, 0.8713], ["O", 0.8307, 0.6731, 0.5077], ["O", 0.6596, 0.5873, 0.4236], ["Ga", 0.9023, 0.4196, 0.2672], ["Ga", 0.6553, 0.8431, 0.5484], ["Ga", 0.4757, 0.8994, 0.466], ["O", 0.2712, 0.7552, 0.7181], ["Ga", 0.7059, 0.1946, 0.7407], ["Ga", 0.2005, 0.2301, 0.3039], ["N", 0.6626, 0.2204, 0.3497], ["O", 0.8008, 0.1649, 0.7936], ["Ga", 0.1038, 0.7226, 0.2847], ["O", 0.5421, 0.4564, 0.7315], ["Ga", 0.8422, 0.638, 0.4391], ["Y", 0.2452, 0.9101, 0.8696], ["N", 0.0736, 0.2196, 0.812], ["N", 0.1102, 0.9264, 0.5433], ["Ga", 0.689, 0.5713, 0.5635], ["N", 0.8009, 0.6359, 0.8129], ["O", 0.0811, 0.1634, 0.5843], ["O", 0.5136, 0.8071, 0.2773], ["O", 0.5733, 0.8161, 0.4824], ["N", 0.7874, 0.272, 0.6764], ["Ga", 0.7447, 0.0346, 0.8474], ["Ga", 0.4438, 0.6022, 0.6232], ["O", 0.2343, 0.9698, 0.37], ["O", 0.0512, 0.4187, 0.7437], ["N", 0.9607, 0.3476, 0.331], ["Ga", 0.7355, 0.4515, 0.8346], ["O", 0.3245, 0.1743, 0.6106], ["Ga", 0.2311, 0.5214, 0.8964], ["O", 0.4402, 0.7698, 0.7877], ["N", 0.8432, 0.9516, 0.5275], ["N", 0.8649, 0.4786, 0.4337], ["Ga", 0.2179, 0.2376, 0.8587], ["Ga", 0.9582, 0.2899, 0.8317], ["Ga", 0.2844, 0.647, 0.5358], ["O", 0.3099, 0.4996, 0.7663], ["O", 0.7158, 0.7101, 0.2503], ["N", 0.4511, 0.9, 0.3907], ["O", 0.5194, 0.7274, 0.6799], ["N", 0.3553, 0.8456, 0.5225], ["Ga", 0.2057, 0.3805, 0.4652], ["Ga", 0.4186, 0.7612, 0.3384], ["Ga", 0.7099, 0.6002, 0.7427], ["O", 0.8631, 0.216, 0.5144], ["O", 0.3413, 0.98, 0.7882], ["Ga", 0.1733, 0.3101, 0.6285], ["O", 0.0678, 0.9117, 0.6573], ["N", 0.0511, 0.9551, 0.7597], ["O", 0.2134, 0.2377, 0.2342], ["O", 0.2041, 0.8939, 0.2602], ["O", 0.1393, 0.4747, 0.4244], ["Ga", 0.6858, 0.2978, 0.6255], ["O", 0.1139, 0.2052, 0.6943], ["H", 0.4733, 0.079, 0.2295], ["H", 0.6574, 0.657, 0.222], ["H", 0.2927, 0.3202, 0.2235], ["H", 0.4595, 0.9475, 0.2587], ["H", 0.5133, 0.2996, 0.8738], ["H", 0.8319, 0.2122, 0.9128], ["H", 0.5016, 0.071, 0.8923], ["H", 0.9236, 0.4623, 0.8774]]}, "definitions": "The barrier for holes is the channel's valence edge less the insulator's, and that for electrons is the insulator's conduction edge less the channel's. By our own rule, the glass's valence edge passes over one filled level for every 20 anions, which in oxides usually puts it 0.2 to 0.7 eV under the highest, and with nitrogen can put it further. Its conduction edge passes over up to as many empty levels that are spread over fewer than ten atoms.", "run_times": ["r²SCAN and HSE06 on the channel in our DFT code, 2 runs (3 to 12 atoms): 24 to 45 s each on 16 vCPUs (AMD EPYC, Intel Xeon).", "melt, quench and vibrations of the glass with PET-MAD, 6 runs (122 atoms): 3,070 to 3,179 s each on 4 vCPUs (AMD EPYC).", "r²SCAN relaxation of the glass in our DFT code, 6 runs (122 atoms): 393 to 597 s each on 16 vCPUs (AMD EPYC).", "levels of the glass in our DFT code, once with HSE06 and twice with dielectric-dependent PBE0, 6 runs (122 atoms): 424 to 635 s each on 16 vCPUs (AMD EPYC).", "melt and quench of the film with PET-MAD, 16 runs (159 atoms): 1,515 to 3,329 s each on 4 vCPUs (AMD EPYC, Intel Xeon).", "relaxation of the sheet on the film with PET-MAD and D3, 16 runs (195 atoms): 482 to 819 s each on 4 vCPUs (AMD EPYC, Intel Xeon).", "r²SCAN+rVV10 relaxation of the stack in our DFT code, 16 runs (195 atoms): 88 to 171 s each on 16 vCPUs (AMD EPYC, Intel Xeon)."]}